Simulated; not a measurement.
{"formula": "Au3Si", "space_group": "Pmmn", "property": "optical response and colour of a metal", "method": {"name": "r²SCAN", "program": "dft", "known_error": "In our tests on 21 metals, its reflectance near 633 nm missed the measured one by 4 percentage points in the median, but by 19 to 28 in copper, TiN and AuAl₂, and in an earlier test by 38 in VN."}, "notes": ["The spectrum is that of independent particles, without local fields or spin–orbit coupling. The free electrons' damping isn't calculated, but taken as 0.1 eV. The transitions between bands are smeared by 0.1 eV, and their lifetimes, which would smooth peaks and dips, are left out.", "A reflectance is a flat surface's at normal incidence, and the colour is that of its mirror reflection in daylight. They and ε are means over polarisations. The film is free-standing and has that mean ε, and the sunlight is AM1.5G. The sphere is far smaller than the wavelength, and a value for a range is a mean over photon energy.", "r²SCAN puts the filled d bands of Au too high, so any transitions from them begin too low, in a true metal by some tenths of an eV.", "The lowest plasmon is taken as the first energy at which ε₁ rises through zero with an ε₂ under 2, or under 5 if that zero is sharp. The strongest peak of energy loss can lie far higher. Over 8 eV ε₁ often grazes zero, so the plasmon can be many eV wide, and another zero could have counted. Its energy hasn't been tested against measurement."], "caution": "The crystal's structure or ground state is in some doubt; see the notes after the results.", "structure": {"origin_choice": 2, "cell": {"a": 3.388, "b": 7.177, "c": 5.803}, "sites": [["Au", "2a", 0.25, 0.25, -0.0032], ["Au", "4e", 0.25, -0.0524, 0.6904], ["Si", "2b", 0.25, 0.75, 0.3229]], "relaxed_in": "r²SCAN", "starting_structure": "a guess, made by putting other elements into a known structure and scaling its cell"}, "values": {"unscreened_plasma_energy_of_free_electrons_eV": 5.56, "least_unscreened_plasma_energy_over_polarisations_eV": 4.89, "polarisation_of_plasmon_and_onset": "along c", "lowest_plasmon_eV": 14.25, "interband_onset_eV": null, "reflectance_percent": {"450 nm": 62, "550 nm": 69, "633 nm": 72, "650 nm": 73}, "permittivity_at_633_nm": {"ε1": -17, "ε2": 21}, "interband_ε2": {"0.5 eV": 56, "0.75 eV": 59, "1 eV": 59, "1.25 eV": 47, "1.5 eV": 37, "2 eV": 20, "3 eV": 11, "5 eV": 5.1}, "plasmonic_quality_−ε1/ε2_at_633_nm": 0.79, "colour_CIELAB": {"L*": 86, "a*": 0, "b*": 6, "C*": 6}, "sunlight_absorbed_by_an_opaque_piece_percent": 30, "daylight_through_a_10_nm_film_percent": 22, "width_of_hyperbolic_range_eV": 0.0, "absorption_of_a_small_sphere_in_water_um2_per_um3": {"400 to 700 nm": 16, "700 to 1350 nm": 3.0}, "mean_interband_ε2_from_800_to_2500_nm": 52}, "ground_state": {"method": "r²SCAN", "program": "dft", "energy_above_hull_meV_per_atom": 62, "magnetic_order": "none"}, "notes_on_the_results": {"notes": ["The free electrons' plasma energy is 5.56 eV (5.4 along a, 4.9 along b and 6.3 along c). The plasmon is given for light polarised along c, where the crystal conducts best. That polarisation's ε₁ first rises through zero at 9.66 eV, but with an ε₂ of 2.9 that is too damped to count as a plasmon. With such a loss a zero counts only if its width is under a fifth of its energy, and this one's width is more than that energy. The lowest zero that is sharp, or has little loss, is the plasmon at 14.25 eV.", "For light polarised along c, the ε₂ of the transitions between bands is already over 1 at 0.3 eV, the lowest energy that is looked at, so no onset is given. A clear window, in which it stays under 1 just above the plasmon, is looked for only where the plasmon lies under 5 eV.", "At 633 nm, depending on the polarisation, it reflects 75% along a, 68% along b and 75% along c, a contrast of 7 points.", "The absorption of a small sphere of it in water has no strong, clear peak between 0.5 and 5 eV, but rises to 88 μm² per μm³ by 5 eV. The sphere's plasmon needs ε₁ near −3.5 and a small ε₂.", "From 6.97 eV to 7.86 eV, ε₁ is negative for one polarisation and positive for another, and that is the widest of several such stretches. But to count as hyperbolic it has to be larger in size than ε₂ in both, and no such range is 0.05 eV wide. Within that stretch it comes nearest at 7.72 eV, where ε is 0.15 + 4.0i along a, −0.30 + 4.3i along b and −0.67 + 4.4i along c.", "The remaining notes are on the crystal's structure and ground state.", "The crystal's relaxation moved far from the starting structure.", "Another structure of this formula, one from Alexandria in space group Pnma, lies 27 meV per atom below the crystal."]}, "run_times": {"this_property": ["r²SCAN single point with independent-particle optics (8 atoms, 420 k-points, 210-point k-mesh for the optics, 104 bands, k·p interpolation between the k-points): 65 s on 4 vCPUs (AMD EPYC)."]}}